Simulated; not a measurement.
{"formula": "Ca8Au2Sn", "space_group": "C2/m", "property": "plasma frequency and Fermi velocity", "method": {"name": "r²SCAN", "program": "The DFT code and BoltzTraP2 26.3.1", "known_error": "In our tests on 28 metals, its plasma frequencies missed the measured ones by 13% in the median and were mostly too high, most of all in the magnets Fe and FeSn, at 1.7 and 2.6 times the measured."}, "notes": ["BoltzTraP2 interpolated the bands from 3677 irreducible k-points. The sums over the Fermi surface are at 300 K, without spin–orbit coupling. The plasma frequency is Drude's, unscreened. All electrons are taken to have one mean free path λ, which isn't calculated. Correlations that make electrons heavier are left out."], "values": {"plasma_frequency_eV": 2.13, "rms_fermi_velocity_1e5_m_per_s": 3.25, "resistivity_times_mean_free_path_1e-16_ohm_m2": 38.3, "lowest_plasma_frequency_eV": 1.87, "highest_plasma_frequency_eV": 2.33, "resistivity_times_mean_free_path_along_best_axis_1e-16_ohm_m2": 33.1, "resistivity_times_mean_free_path_along_worst_axis_1e-16_ohm_m2": 49.7}, "structure": {"cell": {"a": 9.345, "b": 13.832, "c": 5.608, "beta": 104.17}, "sites": [["Ca", "4g", 0, 0.2405, 0], ["Ca", "4i", 0.3757, 0, 0.1938], ["Ca", "8j", 0.195, 0.1311, 0.5833], ["Au", "4h", 0, 0.3163, 0.5], ["Sn", "2a", 0, 0, 0]], "relaxed_in": "r²SCAN", "starting_structure": "a calculated one from the Alexandria database"}, "ground_state": {"method": "r²SCAN", "program": "dft", "energy_above_hull_meV_per_atom": 73, "magnetic_order": "none"}, "notes_on_the_results": {"notes": ["The plasma frequency is 2.33 eV along b, 2.15 at 2° from a and 1.87 at 2° from the normal to the ab plane, with a root mean square of 2.13. On their own k-mesh, these sums have 0.52 states per eV and atom at the Fermi level.", "The resistivity times λ is 33.1 × 10⁻¹⁶ Ω m² along b, 35.7 at 4° from a and 49.7 at 4° from the normal to the ab plane, with a harmonic mean of 38.3."]}, "run_times": {"this_property": ["r²SCAN single point with band energies, 11 runs (11 atoms, 144 k-points): from 13 s (bands at 69 k-points) to 83 s (bands at 1,225 k-points) on 16 vCPUs (AMD EPYC), summing to 6.6 min.", "BoltzTraP2, band interpolation and Boltzmann transport, 4 runs (11 atoms, 7 bands): from 3 s (69 irreducible k-points) to 11 s (1,373 irreducible k-points) on 4 vCPUs (AMD EPYC), summing to 20 s.", "BoltzTraP2, band interpolation and Boltzmann transport (11 atoms, 7 bands, 3,677 irreducible k-points): 42 s on 32 vCPUs (AMD EPYC).", "Together these used 2.2 vCPU-hours."]}}